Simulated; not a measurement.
{"property": "adsorption energy", "adsorbate": "N2", "adsorbate_name": "nitrogen", "adsorbate_formula": "N2", "surface": "Ir(111), with a quarter layer of O in fcc hollows (2×2)", "series": ["Adsorption of light diatomic gases on Ir(111), with a quarter layer of O in fcc hollows (2×2), changing the molecule", "Adsorption of N2 on metals with adsorbed O, changing the metal, with its usual cover of O"], "definition": "The energy of the slab with one adsorbate, less those of the relaxed clean slab and the free adsorbate, so that a negative one means binding. It has no zero-point, thermal or spin–orbit term.", "method": "Plane-wave PAW DFT, with a dipole correction and Gaussian smearing of 0.2 eV, extrapolated to none. r²SCAN+rVV10 relaxed the slabs at a cutoff of 570 eV with a shifted 2×2 mesh, and their energies are single points with a shifted 3×3 mesh. rev-vdW-DF2, vdW-DF2 and RPBE each relaxed the lowest structure and its references again, with no search of its own (so a looser form may be lower in it) and with the slab scaled to its own lattice, at 510 eV (570 for vdW-DF2). The free adsorbate is in a box, at Γ with 0.01 eV of smearing. The DFT code's cutoffs are the middle of a smooth edge, and its single points have its search for lower electronic states. The slab's runs have no spin.", "slab": "The slab was cut from the bulk crystal, with 4 atomic layers. The lowest 2 are held at the bulk's places. Its cell has 64 Ir and 4 O, and one adsorbate on one side, which is 0.98 per nm².", "search": "The learned potential PET-MAD with D3 and another learned potential proposed poses from 208 starts and 24 further moves. DFT took a few steps in 9 trials, and went on to relax 2. The search was for the whole molecule, and didn't look for its reactions, whose products may lie much lower. Starts were put in contact, so a barrier may lie between the gas and a structure here.", "known_errors": "This sort of face wasn't checked against measurements. On others r²SCAN+rVV10 mostly bound small adsorbates too strongly, with mean errors of 23% for atoms, radicals and CO on bare metals, 31% for other molecules there and 41% on bare conducting compounds. Against the RPA on its own structures, on Cu, Ru, Mo and TiN, r²SCAN+rVV10 bound molecules more strongly by 0.42 eV on average (44%, in 38 cases), and atoms and radicals by 0.45 eV (12%, in 17). rev-vdW-DF2 did so by 21% and 13%. In 70 random cases, two searches that were at least as thorough as this one differed by over 0.05 eV in five (by up to 1.2 eV, or about 50%), and in a sixth only one of them found a minimum with the molecule whole. So a lower structure is missed in a few per cent or more. In 25 cases, 1.3 to 2 times the area moved the energy by 0.02 eV on average (1%), and 0.19 at most. On ten metallic faces two more held layers moved CO's and O's energies by 0.06 eV on average (2%), and by 0.13 at most. ", "adsorption_energy_eV": {"r²SCAN+rVV10": -0.84, "rev-vdW-DF2": -0.71, "vdW-DF2": -0.35, "RPBE": -0.24}, "agreement": "The 4 functionals agree on the sign. They span 0.60 eV, or 71% of r²SCAN+rVV10's value.", "in_r²SCAN+rVV10": {"geometry": {"about": "A bond here is a distance within 0.4 Å of the sum of two covalent radii, or 0.3 Å with H.", "binding": "1 of its N is bonded to 1 Ir of the surface.", "bonds_to_the_surface": {"adsorbate N to surface Ir": {"ang": [1.93], "bond_index_ICOBI": [0.56]}}, "height_of_its_lowest_N_over_the_outermost_O_ang": 0.81, "its_most_changed_bonds_free_and_adsorbed_ang": {"N–N": [[1.092, 1.108]]}, "largest_move_in_the_slab_but_for_H_ang": {"Ir": 0.15}, "shortest_distance_to_its_periodic_images_ang": 10.84}, "parts_of_the_energy_eV": {"straining_the_slab": 0.15, "straining_the_adsorbate": 0.02, "joining_the_two_in_those_shapes": -1.01}, "rVV10's_term_within_the_whole_eV": -0.19, "bader_charges_e": {"net_on_the_adsorbate's_atoms": -0.13, "at_its_closest_bonds_before_and_after": {"adsorbate N": [0.0, -0.27], "surface Ir": [-0.06, 0.18]}}, "dipole_of_the_free_adsorbate_debye": 0.0, "work_function_clean_and_covered_eV": [5.76, 5.7], "d_band_centre_of_the_clean_site_from_the_fermi_level_eV": {"Ir": -2.27}, "vibrations": {"about": "Harmonic and unscaled. The slab is fixed. Modes against the surface are rough, and those under 100 cm⁻¹ aren't listed.", "free_per_cm": [2430], "adsorbed_per_cm": [2245, 389, 389, 372], "change_of_zero_point_energy_on_adsorption_eV": 0.07}, "structure": {"about": "In Å, from the slab's nearest atom, with z along the outward normal.", "cell_ang": [[10.844, 0.0, 0.0], [-5.422, 9.391, 0.0], [0.0, 0.0, 25.0]], "adsorbate": ["N 0.00 0.00 1.93", "N -0.01 0.00 3.04"], "nearest_atoms_of_the_slab": ["Ir 0.00 0.00 0.00", "O -2.71 1.57 1.12", "O 2.71 1.57 1.12", "O 0.00 -3.13 1.12", "Ir -2.73 -0.07 -0.08", "Ir -1.30 2.41 -0.08", "Ir 1.30 2.40 -0.08", "Ir -1.43 -2.33 -0.08", "Ir 2.73 -0.06 -0.08", "Ir 1.42 -2.33 -0.08"]}}, "as_the_other_functionals_relaxed_it": {"rev-vdW-DF2": {"lattice_longer_by_percent": 0.6, "bond_from_its_N_to_Ir_ang": 1.94}, "vdW-DF2": {"lattice_longer_by_percent": 4.0, "bond_from_its_N_to_Ir_ang": 2.02}, "RPBE": {"lattice_longer_by_percent": 1.4, "bond_from_its_N_to_Ir_ang": 1.95}}, "orbital_levels_from_the_vacuum_eV": {"about": "An empty level within 1.2 eV of the vacuum is left out.", "r²SCAN+rVV10": {"free_adsorbate": {"highest_filled": -10.7, "lowest_empty": -1.54}}}, "runs_below": "They are those on the slab with its adsorbate, and any that ran out of memory. The references' had like inputs, and are left out with their warnings. The first steps were stopped after six on purpose, which the DFT code can call a failure.", "run_times": ["relaxations with a learned potential, and not DFT (70 atoms): 20 s on one shared H100.", "search for poses with the learned potential PET-MAD-S 1.6.0 and D3 (70 atoms): 418 s on 16 vCPUs (Intel Xeon).", "r²SCAN+rVV10 first steps from several poses in the DFT code, 3 runs (70 atoms): 195 to 1,632 s each on 8 vCPUs (AMD EPYC, Intel Xeon).", "r²SCAN+rVV10 relaxation (70 atoms): 299 s on 8 vCPUs (AMD EPYC).", "r²SCAN+rVV10 forces at displaced structures, for vibrations, in the DFT code (70 atoms): 757 s on 8 vCPUs (AMD EPYC).", "r²SCAN+rVV10 single point (70 atoms): 623 s on 8 vCPUs (AMD EPYC).", "rev-vdW-DF2 relaxation (70 atoms): 90 s on 8 vCPUs (AMD EPYC).", "rev-vdW-DF2 single point (70 atoms): 79 s on 8 vCPUs (AMD EPYC).", "vdW-DF2 relaxation (70 atoms): 265 s on 8 vCPUs (Intel Xeon).", "vdW-DF2 single point (70 atoms): 84 s on 8 vCPUs (AMD EPYC).", "RPBE relaxation (70 atoms): 108 s on 8 vCPUs (Intel Xeon).", "RPBE single point (70 atoms): 75 s on 8 vCPUs (AMD EPYC)."]}